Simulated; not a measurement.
{"formula": "GeS", "space_group": "Pnma", "property": "point defect", "of": {"defect": "Ni on Ge's site"}, "method": {"name": "r²SCAN+rVV10 supercell at one k-point, searched from several starting structures in PBEsol, corrected for its size, and set against HSE06's band edges", "program": "VASP 6.6.1, with our DFT code for the band edges and the permittivity, and pydefect 0.10.1 for the correction", "known_error": "Twenty-nine levels of Ti to Cu, nearly all in tetrahedral semiconductors, were 0.2 eV from measured ones on average, but both in gaps of over 3.5 eV were 0.8 too high; formation energies were 0.5 eV off for Schottky and Frenkel pairs, nearly all in halides, and a like calculation of neutral oxygen vacancies was 0.8 eV off."}, "notes": ["Charges from +2 to −4 were calculated, in a supercell of 48 atoms whose images lie 9.6 Å apart. There, at one mean-value k-point, away from Γ, VASP relaxed 32 defect structures with PBEsol, and then, with r²SCAN+rVV10, the best at each charge that the defect held. A relaxation stops, often at its first step in the second functional, once it is predicted to gain under 4 meV more in the first or 8 meV in the second, and that gain is counted. One that runs out of steps may have up to 50 meV left. The size correction (after Kumagai and Oba) uses a static permittivity of 16 to 20 by axis.", "Where Ni has a partly filled d or f shell, its levels are less sure, since r²SCAN misplaces such a shell.", "The remaining notes are on the crystal's structure and ground state.", "The gap in r²SCAN+rVV10 is typically 20 to 30% too narrow, by our tests."], "caution": "Some of these results are doubtful; see the notes after them.", "structure": {"cell": {"a": 10.573, "b": 3.605, "c": 4.424}, "sites": [["Ge", "4c", 0.1244, 0.25, 0.1302], ["S", "4c", 0.3476, 0.25, 0.9902]], "relaxed_in": "r²SCAN+rVV10", "starting_structure": "a measured one from the Crystallography Open Database"}, "values": {"host_band_gap_eV": 1.69, "stable_charges": [0, -1, -3], "further_charges_may_be_stable": true, "transition_levels": [{"charges": "0/-1", "above_valence_band_eV": 0.95, "below_conduction_band_eV": 0.74}, {"charges": "-1/-3", "above_valence_band_eV": 1.25, "below_conduction_band_eV": 0.44}], "formation_energy_with_fermi_level_at_valence_band_top_eV": {"+2": 1.94, "0": 1.16, "-1": 2.11, "-2": 3.37, "-3": 4.61, "-4": 6.31}, "formation_energy_with_fermi_level_in_mid_gap_eV": 1.16, "growth_for_these_energies": {"favours_the_defect": "most", "chemical_potentials_from_elements_at_0_K_eV": {"Ni": -0.74, "Ge": 0.0}, "in_equilibrium_with": ["the phases into which the crystal would decompose, in its place", "solid GeS₂ from the Materials Project", "solid NiGeS from our own calculations"]}, "unpaired_electrons": {"0": 2, "-1": 1, "-3": 1}, "capture_of_a_carrier": {"charge_before": -1, "captures": "hole", "zero_phonon_line_eV": 0.95, "relaxation_energy_eV": 0.24, "mean_phonon_energy_meV": 25, "huang_rhys_factor": null, "classical_barrier_to_nonradiative_capture_eV": 0.52, "emission_peak_if_radiative_eV": 0.71, "emission_width_at_300_K_eV": 0.27}}, "ground_state": {"method": "r²SCAN+rVV10", "program": "our DFT code", "energy_above_hull_meV_per_atom": 20, "magnetic_order": "none"}, "notes_on_the_results": {"notes": ["Aligned by the mean electrostatic potential, HSE06's valence-band top lies 0.20 eV below r²SCAN+rVV10's, and its conduction-band bottom 0.21 eV above r²SCAN+rVV10's, whose gap is 1.28 eV with the supercell's settings. Unless it is said below, a deep level stays put while those edges move, so its depth changes by that edge's shift.", "The level (−1/−3) takes more than one electron at once, but there the charge −2 lies 0.01 eV higher, so near that a negative U isn't shown. No positive state was found to be stable in the gap (though the crossing (+2/0) lies only 0.39 eV inside the valence band).", "At a charge of 0, with two unpaired electrons and 75% of the atoms' spin on one Ni, it has 3 S at 2.23 Å, where Ge had 3 S at 2.43 Å, and lies 0.4 Å off the site. At a charge of −1, with one unpaired electron and 82% of the atoms' spin on one Ni, it has 4 S at 2.40 to 2.49 Å and 2 Ge at 2.80 to 2.83 Å, where Ge had 3 S at 2.43 Å, and lies 0.9 Å off the site, and one S atom has moved 0.8 Å towards the defect's site. At a charge of −3, with one unpaired electron and 51% of the atoms' spin on one Ni, it has 3 S at 2.17 to 2.44 Å and 2 Ge at 2.34 to 2.37 Å, where Ge had 3 S at 2.43 Å, and lies 1.4 Å off the site.", "These energies put the crystal 20 meV per atom above its competing phases of other formulas, which is within the functional's error, so it is taken as level with them, which narrows the chemical potentials' range or fixes them.", "At a charge of −1 the defect can capture a hole from the valence-band top, which frees 0.95 eV. The atoms then move, by 11.7 amu^½ Å in mass-weighted distance, and give 0.24 eV to phonons, so the emission peaks at 0.71 eV. Of that relaxation, 0.06 eV is the correction for the cell's size, mostly for the ions' polarisation beyond it. The motion and its forces are only those within the cell. By the forces that set off that motion, the phonons' mean energy is 25 meV, and so the Huang–Rhys factor is 9.8. That makes the band 0.18 eV wide at half its height in the cold, and 0.27 eV at 300 K. The two states' parabolas cross 0.52 eV up, which is the classical barrier to capture without light. Any error in HSE06's gap passes into these energies. Stiff modes rule the phonons' mean energy, and far softer ones the atoms' motion, so that Huang–Rhys factor can't be trusted. This isn't the light of a transition within Ni's own d or f shells, which wasn't calculated. In our tests in GaN, this method's emission peaks were 0.15 to 0.9 eV too low.", "With the Fermi level less than 0.15 eV below the conduction-band bottom its energy is below zero, so it would form until it had pushed the Fermi level back.", "At a charge of +2, where it isn't stable, the last carriers may be the band's own, which only so small a cell holds near the defect. An electron that might trap itself beside it wasn't sought. Only the nearest neighbours are listed, so longer bonds may be left out."]}, "run_times": {"this_property": ["Our DFT code, r²SCAN single point, 2 runs (8 atoms): 4 s (60 k-points) and 7 s (240 k-points) on 4 vCPUs (AMD EPYC).", "Our DFT code, r²SCAN single point with band energies, 3 runs (8 atoms): from 4 s (60 k-points, bands at 14 k-points) to 10 s (60 k-points, bands at 100 k-points) on 4 vCPUs (AMD EPYC), summing to 21 s.", "Our DFT code, HSE06 single point with band energies (8 atoms, 96 k-points, bands at 3 k-points): 56 s on 16 vCPUs (AMD EPYC).", "Our DFT code, r²SCAN DFPT Γ-point phonons, permittivity and Born charges with their ground state (8 atoms, 120 k-points, 576-point k-mesh for the density and further k-points of its own for the field's response): 55 s on 16 vCPUs (AMD EPYC).", "pydefect, finite-size charge corrections, 36 runs: 2 to 3 s each on 4 vCPUs (AMD EPYC), summing to 77 s.", "Its runs, timed or not, include those on the perfect crystal, and any on an element, but not those behind its hull of competing phases."]}}